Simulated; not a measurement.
{"formula": "C11H15BO3", "space_group": "P-1", "property": "electric field gradients and quadrupole couplings", "method": {"name": "r²SCAN+rVV10", "program": "dft", "known_error": "In our tests on 74 crystals, 83 quadrupole couplings of various elements lay typically 10% from the measured ones, and within 25% four times in five, though small ones can be far off."}, "notes": ["The gradients are for atoms at rest. Vzz is the tensor's principal value of largest size. A coupling is the size of eQVzz/h, for the isotope's tabulated quadrupole moment Q (Stone, IAEA, INDC(NDS)-0833, 2021). A site's number counts its element's sites in the structure's order.", "Our tests had no ²H. Where water or a CH₃, NH₃ or NH₄ group turns, a measured coupling is an average, and can be far smaller.", "The remaining notes are on the crystal's structure and ground state.", "In a crystal of molecules, the gap in r²SCAN+rVV10 was typically 35 to 45% narrower than by G₀W₀ in our tests."], "structure": {"cell": {"a": 6.931, "b": 7.729, "c": 10.366, "alpha": 97.26, "beta": 94.43, "gamma": 107.62}, "sites": [["C", "2i", 0.0141, 0.089, 0.2633], ["C", "2i", -0.0092, 0.197, 0.6678], ["C", "2i", 0.0788, 0.0532, 0.6691], ["C", "2i", 0.0535, 0.3541, 0.5984], ["C", "2i", 0.1283, 0.3418, 0.0734], ["C", "2i", 0.1813, 0.8104, 0.2679], ["C", "2i", 0.1854, 0.0972, 0.1982], ["C", "2i", 0.268, 0.9538, 0.2019], ["C", "2i", 0.2862, 0.2634, 0.1342], ["C", "2i", 0.409, 0.2145, 0.0266], ["C", "2i", 0.4331, 0.4085, 0.2425], ["H", "2i", -0.0428, 0.4444, 0.6072], ["H", "2i", 0.0513, 0.8003, 0.736], ["H", "2i", 0.0176, 0.2384, -0.0001], ["H", "2i", 0.0453, 0.3934, 0.1463], ["H", "2i", 0.2049, 0.4571, 0.0251], ["H", "2i", 0.2502, 0.7024, 0.2726], ["H", "2i", 0.3139, 0.1005, 0.9527], ["H", "2i", 0.3521, 0.448, 0.3218], ["H", "2i", 0.4021, 0.9544, 0.155], ["H", "2i", 0.3294, 0.2612, 0.5296], ["H", "2i", 0.4227, 0.8598, 0.5589], ["H", "2i", 0.4678, 0.3333, 0.9774], ["H", "2i", 0.4518, 0.645, 0.7152], ["H", "2i", 0.5112, 0.532, 0.2025], ["H", "2i", 0.4599, 0.8213, 0.9339], ["B", "2i", 0.2677, 0.0298, 0.6], ["O", "2i", 0.1955, 0.3936, 0.5321], ["O", "2i", 0.3098, 0.8705, 0.6078], ["O", "2i", 0.3869, 0.1587, 0.5363]], "relaxed_in": "r²SCAN+rVV10", "starting_structure": "a measured one from the Crystallography Open Database"}, "values": {"sites": {"C1": {"Vzz_1e21_V_per_m2": 3.33, "asymmetry": 0.07}, "C2": {"Vzz_1e21_V_per_m2": 2.35, "asymmetry": 0.35}, "C3": {"Vzz_1e21_V_per_m2": 3.86, "asymmetry": 0.49}, "C4": {"Vzz_1e21_V_per_m2": 5.31, "asymmetry": 0.28}, "C5": {"Vzz_1e21_V_per_m2": 0.62, "asymmetry": 0.34}, "C6": {"Vzz_1e21_V_per_m2": 3.58, "asymmetry": 0.15}, "C7": {"Vzz_1e21_V_per_m2": 3.74, "asymmetry": 0.17}, "C8": {"Vzz_1e21_V_per_m2": 2.98, "asymmetry": 0.07}, "C9": {"Vzz_1e21_V_per_m2": 0.4, "asymmetry": 0.18}, "C10": {"Vzz_1e21_V_per_m2": 0.49, "asymmetry": 0.13}, "C11": {"Vzz_1e21_V_per_m2": 0.9, "asymmetry": 0.46}, "H1": {"Vzz_1e21_V_per_m2": 2.45, "asymmetry": 0.06, "isotope": "2H", "quadrupole_coupling_size_MHz": 0.169, "highest_NQR_line_MHz": 0.13}, "H2": {"Vzz_1e21_V_per_m2": 2.86, "asymmetry": 0.06, "isotope": "2H", "quadrupole_coupling_size_MHz": 0.198, "highest_NQR_line_MHz": 0.151}, "H3": {"Vzz_1e21_V_per_m2": 2.77, "asymmetry": 0.03, "isotope": "2H", "quadrupole_coupling_size_MHz": 0.192, "highest_NQR_line_MHz": 0.145}, "H4": {"Vzz_1e21_V_per_m2": 2.83, "asymmetry": 0.02, "isotope": "2H", "quadrupole_coupling_size_MHz": 0.196, "highest_NQR_line_MHz": 0.148}, "H5": {"Vzz_1e21_V_per_m2": 2.8, "asymmetry": 0.03, "isotope": "2H", "quadrupole_coupling_size_MHz": 0.193, "highest_NQR_line_MHz": 0.147}, "H6": {"Vzz_1e21_V_per_m2": 2.84, "asymmetry": 0.07, "isotope": "2H", "quadrupole_coupling_size_MHz": 0.196, "highest_NQR_line_MHz": 0.151}, "H7": {"Vzz_1e21_V_per_m2": 2.76, "asymmetry": 0.03, "isotope": "2H", "quadrupole_coupling_size_MHz": 0.191, "highest_NQR_line_MHz": 0.144}, "H8": {"Vzz_1e21_V_per_m2": 2.75, "asymmetry": 0.02, "isotope": "2H", "quadrupole_coupling_size_MHz": 0.19, "highest_NQR_line_MHz": 0.144}, "H9": {"Vzz_1e21_V_per_m2": 2.91, "asymmetry": 0.07, "isotope": "2H", "quadrupole_coupling_size_MHz": 0.201, "highest_NQR_line_MHz": 0.155}, "H10": {"Vzz_1e21_V_per_m2": 2.76, "asymmetry": 0.11, "isotope": "2H", "quadrupole_coupling_size_MHz": 0.191, "highest_NQR_line_MHz": 0.148}, "H11": {"Vzz_1e21_V_per_m2": 3.27, "asymmetry": 0.07, "isotope": "2H", "quadrupole_coupling_size_MHz": 0.226, "highest_NQR_line_MHz": 0.174}, "H12": {"Vzz_1e21_V_per_m2": 2.82, "asymmetry": 0.03, "isotope": "2H", "quadrupole_coupling_size_MHz": 0.195, "highest_NQR_line_MHz": 0.148}, "H13": {"Vzz_1e21_V_per_m2": 2.74, "asymmetry": 0.02, "isotope": "2H", "quadrupole_coupling_size_MHz": 0.189, "highest_NQR_line_MHz": 0.143}, "H14": {"Vzz_1e21_V_per_m2": 2.79, "asymmetry": 0.03, "isotope": "2H", "quadrupole_coupling_size_MHz": 0.193, "highest_NQR_line_MHz": 0.146}, "H15": {"Vzz_1e21_V_per_m2": 2.79, "asymmetry": 0.02, "isotope": "2H", "quadrupole_coupling_size_MHz": 0.193, "highest_NQR_line_MHz": 0.146}, "B": {"Vzz_1e21_V_per_m2": 2.95, "asymmetry": 0.24, "Vzz_axis": "at 90° to its shortest bond (to O)", "isotope": "11B", "quadrupole_coupling_size_MHz": 2.9, "highest_NQR_line_MHz": 1.46}, "O1": {"Vzz_1e21_V_per_m2": -16.1, "asymmetry": 0.16, "isotope": "17O", "quadrupole_coupling_size_MHz": 9.97, "highest_NQR_line_MHz": 2.98}, "O2": {"Vzz_1e21_V_per_m2": 9.97, "asymmetry": 0.08, "isotope": "17O", "quadrupole_coupling_size_MHz": 6.17, "highest_NQR_line_MHz": 1.85}, "O3": {"Vzz_1e21_V_per_m2": 8.15, "asymmetry": 0.35, "isotope": "17O", "quadrupole_coupling_size_MHz": 5.04, "highest_NQR_line_MHz": 1.48}}}, "ground_state": {"method": "r²SCAN+rVV10", "program": "dft", "energy_above_hull_meV_per_atom": 143, "magnetic_order": "none"}, "notes_on_the_results": {"notes": ["By Löwdin's projections, B's p orbital along the axis of Vzz holds 0.50 electrons, and the two across it 0.66 each on average. These counts move charge from anions to cations, so they compare only between sites with like neighbours, and to about 0.03 electron. In our tests an imbalance of under 0.2 electron followed the gradient poorly.", "The remaining notes are on the crystal's structure and ground state.", "Its volume ends 9% smaller and its cell's c ends 7% shorter than in the measured structure from which it began. The calculation leaves out thermal and zero-point expansion."]}, "run_times": {"this_property": ["r²SCAN+rVV10 single point with electric field gradients (60 atoms, 80 k-points): 33 s on 16 vCPUs (Intel Xeon).", "r²SCAN+rVV10 single point (60 atoms, 80 k-points): 22 s on 16 vCPUs (AMD EPYC).", "Together these used 15 vCPU-minutes."]}}